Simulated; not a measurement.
{"formula": "Tl2Te3", "space_group": "Cc", "property": "the gap in a hybrid whose share of exact exchange follows the crystal's screening", "method": {"name": "a dielectric-dependent hybrid, starting from the crystal as relaxed in r²SCAN+rVV10", "program": "dft", "run_in": "DD-r²SCANH", "by_quantity": ["band gap: DD-r²SCANH; without spin–orbit coupling, which may invert its bands"], "in_general": "DD-r²SCANH is r²SCAN with a share 1/ε∞ of exact exchange at every range. Elements beyond Ni bring spin–orbit coupling, except beside some lanthanides. Zero-point motion, narrowing wide gaps by up to 1 eV, is omitted. Allowing for both, over 39 solids (Riemelmoser et al., 2026, Nat. Commun. 17, 8323) its mean error was 0.1 eV for gaps under 4.5 eV and 0.4 above. HSE06 rivals it only below 2 eV. The DFT code gives the permittivity and the levels, and our own scripts find the band edges among them.", "caveats": ["This hybrid has no fitted number, but its authors chose r²SCAN as its base by agreement with measured band gaps, and this crystal may have been among those compared."]}, "caution": "Some of these results are doubtful; see the notes after them.", "values": {"band_gap_by_DD-r²SCANH_in_eV": null, "excess_of_the_least_direct_gap_over_the_band_gap_by_DD-r²SCANH_in_eV": null, "electronic_permittivity_by_r²SCAN": 18.24}, "structure": {"cell": {"a": 12.005, "b": 6.732, "c": 10.298, "beta": 123}, "sites": [["Tl", "4a", 0, 0.0127, 0], ["Tl", "4a", 0.0747, 0.4112, 0.7403], ["Te", "4a", 0.266, 0.2326, 0.5206], ["Te", "4a", 0.2852, 0.3537, 0.1375], ["Te", "4a", 0.3308, 0.0511, 0.8013]], "relaxed_in": "r²SCAN+rVV10", "starting_structure": "a calculated one from the Materials Project"}, "notes_on_the_results": {"notes": ["The DFT code calculated the crystal as relaxed in r²SCAN+rVV10, with no atom moved, in the dielectric-dependent hybrid DD-r²SCANH, which here is r²SCAN with 5.5% exact exchange at every range.", "That share is the inverse of the electronic permittivity, which by perturbation theory in r²SCAN is 18.2, the mean of the principal values 12.4, 19.2 and 23.1. One share is a rough description of screening that differs so much by direction.", "Band gap in DD-r²SCANH, without spin–orbit coupling: 0.70 eV, indirect, from a point near k = (0.42, 0, −0.56) to a point near k = (0, 0.44, 0). The least direct gap is 1.09 eV, at a point near k = (0.15, 0.54, −0.01). Here k is in the reciprocal axes of the conventional cell.", "The gap with the coupling isn't given. With the coupling, r²SCAN's gap is 0.35 eV, but it may be one between inverted bands, which this hybrid would misjudge. In an ordinary gap the coupling makes about the same change in r²SCAN and in the hybrid, and that couldn't be shown here."], "on_the_method": {"caveats": ["The gap with the coupling isn't given. With the coupling, r²SCAN's gap is 0.35 eV, but it may be one between inverted bands, which this hybrid would misjudge."]}}, "run_times": {"this_calculation": ["r²SCAN DFPT permittivity and Born charges with their ground state (10 atoms, 60 k-points, 480-point k-mesh for the density and further k-points of its own for the field's response): 3.1 min on 16 vCPUs (AMD EPYC).", "r²SCAN-based global hybrid single point (10 atoms, 48 k-points): 84 s on 16 vCPUs (AMD EPYC).", "r²SCAN-based global hybrid single point with band energies (10 atoms, 48 k-points, bands at 12 k-points): 3.0 min on 16 vCPUs (AMD EPYC).", "r²SCAN+SOC single point with band energies (10 atoms, 32 k-points, with a search for the band edges over many further k-points): 20 s on 16 vCPUs (AMD EPYC).", "Together these used 2.1 vCPU-hours."]}}